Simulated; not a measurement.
{"formula": "Ce5Ru3Al2", "space_group": "R3", "property": "a calculation that gave no result", "of": {"calculation": "small strains"}, "method": {"name": "small strains, for the crystal as relaxed in r²SCAN", "program": "The DFT code for the ground state"}, "notes": ["The remaining notes are on the crystal's structure and ground state.", "r²SCAN leaves the 4f electron of trivalent Ce at the Fermi level, which can make an insulator a metal. A partly filled 4f shell has several states in r²SCAN, and a calculation can end in one that is up to 0.1 eV per atom above the lowest.", "r²SCAN can give a metal moments that are too large, or that the real one lacks, and can choose the wrong order."], "structure": {"cell": {"a": 13.872, "c": 8.278}, "sites": [["Ce", "3a", 0, 0, 0], ["Ce", "9b", 0.021, 0.7854, 0.7271], ["Ce", "9b", 0.0682, 0.1869, 0.329], ["Ce", "9b", 0.0999, 0.4156, 0.5863], ["Ru", "9b", 0.1628, 0.4667, 0.2441], ["Ru", "9b", 0.1644, 0.6938, 0.7747], ["Al", "3a", 0, 0, 0.6144], ["Al", "9b", 0.1396, 0.7726, 0.0514]], "relaxed_in": "r²SCAN", "starting_structure": "a calculated one from the Materials Project"}, "ground_state": {"method": "r²SCAN", "program": "dft", "energy_above_hull_meV_per_atom": 28, "magnetic_order": "ferromagnetic"}, "notes_on_the_results": {"notes": ["A strained cell's electrons did not reach self-consistency."]}, "run_times": {"this_calculation": ["r²SCAN relaxation in a fixed cell for the elastic constants, with its SCF unconverged, 4 runs (20 atoms, 7×7×7 k-mesh, spin-polarised): from 52 min to 3.0 h (1 step) on 16 vCPUs (AMD EPYC), summing to 6.5 h."]}}